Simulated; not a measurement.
{"material": "amorphous SiO₂/largely crystalline HfO₂ with an oxide layer of 75% Ac and 25% Pb", "family": "dipole layers between amorphous silica and largely crystalline hafnia", "design": {"dopant": "Pb", "codopant": "Ac", "share": 75}, "added_cations_1e14_per_cm2": {"Ac": 5.44, "Pb": 1.81}, "method": "Learned potentials made this structure. NEP89 quenched the two films, and PET-MAD relaxed them, and then, with every mass set to 25 u, melted the middle of the stack at 5000 K, held it at 3200 K for 4.5 ps, cooled it to 1400 K in 9 ps and then to 100 K, and relaxed it. r²SCAN at 500 eV (PAW, Γ point, dipole correction) then relaxed it for up to 12 steps, towards 0.12 eV/Å. Atoms tagged 0 stayed where the potentials put them, and those tagged 2 moved as one body. The undoped stacks' and crystalline oxides' values were calculated beforehand in the DFT code, with the same PAW files. A threshold shift is the vacuum step of a blank, which is the same stack with a layer of HfO₂, less this stack's.", "check_against_measurements": "This method missed its check: for six elements, differences between mean shifts were 0.32 V off, where 0.25 was allowed and predicting no change gives 0.44. That supports a large change's direction, and not its size. The other quantities are unchecked. No measured shift was compared for Ac. No measured shift was compared for Pb.", "limits": "There is no silicon channel, gate metal or fixed charge, and the layer was put at the interface by hand. The potentials have no explicit long-range electrostatics. PET-MAD's energies favour large dipoles more than r²SCAN's do, so it probably exaggerates differences between layers. The slab's free faces can set its gap. The melt's height is fixed by an assumed volume for each oxide, which the added thickness mostly repeats.", "note": "This is one small glass. Its step scatters from glass to glass by 0.6 to 1.2 V, depending on the layer, so only the mean of many is a prediction. A state's shares are as the DFT code divides it among the atoms, and another division would give other shares.", "zero_of_the_shifts": "The blank only adds HfO₂ to HfO₂, which should shift nothing, yet its vacuum step lies 0.26 ± 0.05 V from that of the stack with no layer, for an unknown cause. So the zero of these shifts is unsure by about that much, and those from the blank were mostly more negative than the measured ones.", "threshold_shift_of_all_cells_V": {"mean": -0.815, "standard_error": 0.072, "cells": 127, "mean_from_the_stack_with_no_layer": -0.549}, "r2SCAN": {"vacuum_step_hafnia_less_silica_eV": 0.569, "slab_gap_eV": 3.107, "highest_filled_state_shares": {"O": 0.95, "Si": 0.0, "Hf": 0.04, "Pb": 0.0, "Ac": 0.0}, "lowest_empty_state_shares": {"O": 0.42, "Si": 0.03, "Hf": 0.03, "Pb": 0.51, "Ac": 0.01}, "threshold_shift_V": -2.568, "largest_force_left_eV_per_angstrom": 0.108, "dopants": {"Ac": {"effective_coordination_number": 5.63, "oxygen_bond_angstrom": 2.524, "share_of_its_oxygens_on_Si": 0.3, "share_of_its_oxygens_on_Hf": 0.79}, "Pb": {"effective_coordination_number": 3.32, "oxygen_bond_angstrom": 2.331, "share_of_its_oxygens_on_Si": 1.0, "share_of_its_oxygens_on_Hf": 0.33}}, "Si_O_Si_bridges": 40, "oxygens_on_one_Si": 16, "O_O_bonds": 0}, "HSE06_on_that_structure": {"vacuum_step_hafnia_less_silica_eV": 0.528, "slab_gap_eV": 4.09}, "structure_from_the_learned_potentials": {"cell_angstrom": [10.5, 10.5, 30.0], "elements": "O O O O Si O O Si O O O Si O O Si O O Si O O O O O O O O O O Si O Si O Si O O Si O Si O O O O Si O Si O O Si O O Si Si Si O O Si O O O O O Si Si O Si Si O Si Si Si O O O O O O O O O O O Hf Hf O Hf Hf O O O O O O O O O O O O O Hf O Hf O Hf O O O Hf O O O O Hf O O O O O Hf O Hf O Hf Hf Hf Hf Hf Hf Hf Hf O O O Hf Hf O O Hf O O O Hf O Hf O O O O O O Pb Ac O O Pb Ac O Ac Ac O Ac O Ac", "tags": "1011110101001111001100110100100110001000100101010101011100000001010010011121111122212121112221212222221212111222111122121121111121221222222211121111111111111111111", "positions_angstrom": [[1.415, 1.969, 9.991], [8.316, 8.392, 5.533], [5.724, 3.955, 11.468], [2.897, 8.914, 11.258], [2.21, 2.25, 11.375], [9.451, 5.191, 18.558], [6.318, 6.711, 5.355], [4.544, 3.682, 10.387], [1.421, 1.264, 5.608], [4.638, 2.276, 9.571], [6.534, 1.057, 6.034], [5.37, 5.598, 6.046], [5.185, 10.345, 10.692], [4.505, 4.986, 9.47], [8.347, 2.183, 10.483], [10.215, 9.512, 12.124], [9.181, 1.003, 5.675], [1.27, 0.757, 8.906], [9.449, 0.978, 10.621], [0.118, 1.947, 19.206], [0.269, 9.429, 5.809], [5.67, 9.144, 5.841], [1.857, 7.554, 14.24], [3.196, 7.222, 9.435], [2.613, 5.385, 7.65], [6.205, 5.016, 16.396], [7.86, 4.992, 8.211], [8.038, 2.604, 7.391], [6.213, 4.794, 14.804], [3.978, 0.631, 5.809], [2.709, 4.539, 6.265], [9.4, 6.034, 10.314], [2.781, 7.323, 11.019], [3.137, 3.019, 6.562], [5.168, 0.045, 8.107], [8.206, 8.943, 8.434], [0.791, 9.923, 9.743], [0.126, 0.5, 6.192], [1.202, 4.577, 5.673], [2.591, 0.856, 7.979], [7.021, 5.9, 13.88], [9.595, 8.329, 7.855], [6.825, 8.054, 6.116], [7.018, 1.517, 9.781], [2.78, 1.459, 6.478], [3.136, 3.596, 11.213], [8.992, 4.563, 5.871], [9.894, 9.896, 10.611], [10.44, 6.802, 5.881], [4.737, 4.365, 14.31], [10.389, 5.257, 6.354], [3.921, 10.079, 11.702], [3.793, 6.082, 8.49], [9.08, 3.479, 9.819], [1.41, 2.583, 12.701], [5.204, 9.081, 16.693], [3.939, 5.173, 5.378], [8.042, 10.459, 7.868], [7.034, 8.044, 7.745], [0.086, 0.824, 7.804], [4.993, 6.322, 7.447], [9.786, 8.22, 6.24], [7.77, 4.099, 6.861], [8.581, 9.064, 10.016], [9.235, 4.966, 9.08], [5.525, 0.904, 9.478], [6.305, 4.276, 6.203], [5.329, 0.082, 6.484], [10.269, 6.202, 11.703], [7.97, 1.132, 6.756], [10.423, 5.112, 7.988], [3.771, 6.488, 11.992], [4.65, 5.433, 18.54], [0.748, 7.252, 18.906], [5.715, 7.101, 24.591], [1.338, 10.148, 14.248], [8.997, 0.937, 17.16], [9.572, 7.028, 12.945], [9.916, 3.265, 14.728], [9.78, 5.695, 15.812], [8.478, 1.849, 22.829], [1.758, 8.846, 24.218], [4.344, 0.097, 23.118], [3.826, 9.806, 16.256], [9.592, 3.599, 23.118], [9.07, 0.752, 19.229], [5.756, 5.344, 22.635], [6.89, 6.506, 19.604], [7.134, 0.952, 19.708], [9.342, 9.248, 18.641], [8.157, 7.095, 24.644], [2.905, 0.097, 24.642], [3.229, 5.348, 22.83], [2.008, 1.597, 17.198], [0.464, 7.099, 24.59], [2.089, 3.66, 18.85], [5.715, 3.597, 24.593], [0.507, 8.845, 22.632], [2.906, 3.597, 24.645], [1.757, 5.347, 24.217], [8.157, 0.096, 24.642], [7.01, 8.846, 24.219], [2.126, 4.258, 15.865], [1.758, 1.845, 24.218], [5.329, 8.554, 18.248], [0.506, 5.348, 22.631], [9.506, 10.294, 20.958], [2.98, 9.174, 14.59], [4.519, 7.054, 21.023], [3.228, 1.848, 22.829], [8.48, 8.846, 22.828], [8.477, 5.348, 22.828], [8.508, 9.637, 16.498], [10.37, 4.81, 12.542], [6.889, 3.918, 20.311], [9.567, 6.981, 20.962], [8.156, 3.598, 24.645], [5.756, 1.839, 22.636], [2.125, 1.399, 19.089], [0.505, 1.838, 22.634], [9.043, 4.934, 14.182], [4.777, 0.168, 21.009], [7.008, 1.845, 24.22], [8.492, 5.19, 20.333], [10.472, 8.573, 14.054], [5.321, 5.333, 20.458], [6.067, 6.638, 17.605], [9.8, 6.944, 17.492], [4.343, 3.598, 23.122], [5.535, 1.936, 20.478], [2.906, 7.096, 24.643], [5.756, 8.845, 22.635], [1.615, 10.048, 19.718], [9.594, 0.098, 23.116], [7.009, 5.347, 24.22], [3.228, 8.847, 22.828], [0.465, 3.599, 24.587], [4.344, 7.099, 23.119], [5.716, 0.098, 24.591], [0.465, 0.097, 24.59], [8.964, 9.933, 14.55], [0.215, 8.792, 20.26], [9.809, 3.928, 20.992], [9.594, 7.098, 23.116], [1.254, 6.767, 11.302], [5.176, 7.594, 15.981], [4.201, 1.841, 18.97], [10.21, 8.36, 16.066], [6.532, 9.938, 16.351], [4.332, 9.706, 13.214], [6.063, 6.261, 11.753], [1.394, 5.214, 20.371], [8.069, 2.468, 12.06], [4.327, 3.644, 21.004], [6.081, 2.3, 13.082], [6.378, 8.968, 20.372], [7.901, 7.563, 17.221], [0.172, 3.248, 17.043], [9.986, 1.367, 13.395], [3.148, 0.983, 11.69], [3.909, 3.498, 17.174], [7.297, 3.574, 14.519], [2.357, 4.928, 13.71]]}, "structure_after_r2SCAN": {"cell_angstrom": [10.5, 10.5, 30.0], "elements": "O O O O Si O O Si O O O Si O O Si O O Si O O O O O O O O O O Si O Si O Si O O Si O Si O O O O Si O Si O O Si O O Si Si Si O O Si O O O O O Si Si O Si Si O Si Si Si O O O O O O O O O O O Hf Hf O Hf Hf O O O O O O O O O O O O O Hf O Hf O Hf O O O Hf O O O O Hf O O O O O Hf O Hf O Hf Hf Hf Hf Hf Hf Hf Hf O O O Hf Hf O O Hf O O O Hf O Hf O O O O O O Pb Ac O O Pb Ac O Ac Ac O Ac O Ac", "tags": "1011110101001111001100110100100110001000100101010101011100000001010010011121111122212121112221212222221212111222111122121121111121221222222211121111111111111111111", "positions_angstrom": [[1.392, 1.991, 9.946], [8.316, 8.392, 5.533], [5.704, 3.963, 11.434], [2.856, 9.002, 11.12], [2.179, 2.303, 11.334], [8.997, 5.404, 18.38], [6.318, 6.711, 5.355], [4.538, 3.683, 10.362], [1.421, 1.264, 5.608], [4.638, 2.295, 9.508], [6.534, 1.057, 6.034], [5.37, 5.598, 6.046], [5.162, 10.383, 10.694], [4.518, 4.994, 9.443], [8.322, 2.219, 10.518], [10.216, 9.554, 12.099], [9.181, 1.003, 5.675], [1.27, 0.757, 8.906], [9.423, 1.015, 10.619], [-0.316, 2.178, 19.057], [0.269, 9.429, 5.809], [5.67, 9.144, 5.841], [1.695, 7.558, 14.201], [3.175, 7.244, 9.379], [2.613, 5.385, 7.65], [5.827, 5.404, 16.186], [7.86, 4.992, 8.211], [8.038, 2.604, 7.391], [5.961, 4.931, 14.662], [3.978, 0.631, 5.809], [2.709, 4.539, 6.265], [9.336, 6.114, 10.223], [2.713, 7.409, 10.95], [3.137, 3.019, 6.562], [5.168, 0.045, 8.107], [8.206, 8.943, 8.434], [0.759, 9.934, 9.719], [0.126, 0.5, 6.192], [1.202, 4.577, 5.673], [2.591, 0.856, 7.979], [6.714, 6.003, 13.65], [9.595, 8.329, 7.855], [6.825, 8.054, 6.116], [7.015, 1.537, 9.773], [2.78, 1.459, 6.478], [3.096, 3.636, 11.108], [8.992, 4.563, 5.871], [9.87, 9.94, 10.611], [10.44, 6.802, 5.881], [4.56, 4.272, 14.188], [10.389, 5.257, 6.354], [3.866, 10.126, 11.677], [3.793, 6.082, 8.49], [9.078, 3.497, 9.821], [1.358, 2.66, 12.628], [4.898, 9.535, 16.542], [3.939, 5.173, 5.378], [8.042, 10.459, 7.868], [7.034, 8.044, 7.745], [0.086, 0.824, 7.804], [4.993, 6.322, 7.447], [9.786, 8.22, 6.24], [7.77, 4.099, 6.861], [8.564, 9.088, 10.008], [9.235, 4.966, 9.08], [5.525, 0.923, 9.483], [6.305, 4.276, 6.203], [5.329, 0.082, 6.484], [10.181, 6.322, 11.621], [7.97, 1.132, 6.756], [10.423, 5.112, 7.988], [3.693, 6.575, 11.926], [4.221, 5.737, 18.314], [0.31, 7.478, 18.796], [5.224, 7.353, 24.395], [1.247, 10.123, 14.229], [8.68, 1.151, 16.932], [9.411, 7.132, 12.816], [9.748, 3.454, 14.554], [9.41, 5.894, 15.654], [7.986, 2.102, 22.632], [1.266, 9.099, 24.021], [3.852, 0.35, 22.922], [3.592, 10.362, 16.081], [9.1, 3.852, 22.922], [8.652, 1.001, 19.0], [5.264, 5.596, 22.439], [6.426, 6.782, 19.38], [6.715, 1.27, 19.454], [8.892, 9.457, 18.441], [7.666, 7.348, 24.447], [2.414, 0.35, 24.446], [2.737, 5.6, 22.633], [1.571, 1.8, 17.028], [-0.027, 7.352, 24.393], [1.676, 3.852, 18.716], [5.224, 3.849, 24.396], [0.016, 9.098, 22.436], [2.414, 3.849, 24.449], [1.266, 5.599, 24.021], [7.665, 0.349, 24.445], [6.518, 9.098, 24.022], [1.821, 4.489, 15.754], [1.266, 2.097, 24.021], [5.051, 8.932, 18.052], [0.014, 5.6, 22.435], [8.953, 10.506, 20.745], [2.93, 9.145, 14.612], [3.962, 7.25, 20.83], [2.737, 2.101, 22.632], [7.988, 9.099, 22.632], [7.986, 5.601, 22.631], [8.23, 9.829, 16.305], [10.278, 4.922, 12.417], [6.428, 4.178, 20.134], [9.027, 7.258, 20.775], [7.665, 3.851, 24.449], [5.264, 2.092, 22.439], [1.696, 1.638, 18.905], [0.014, 2.091, 22.437], [8.828, 5.064, 14.016], [4.388, 0.417, 20.826], [6.517, 2.098, 24.023], [8.055, 5.427, 20.154], [10.379, 8.612, 14.036], [4.861, 5.599, 20.245], [5.608, 6.98, 17.434], [9.371, 7.153, 17.364], [3.851, 3.851, 22.925], [5.105, 2.193, 20.288], [2.414, 7.349, 24.446], [5.265, 9.097, 22.439], [1.126, 10.302, 19.571], [9.102, 0.35, 22.92], [6.517, 5.599, 24.023], [2.737, 9.1, 22.632], [-0.026, 3.852, 24.391], [3.852, 7.352, 22.922], [5.224, 0.351, 24.395], [-0.027, 0.35, 24.393], [8.793, 9.997, 14.39], [-0.25, 9.034, 20.089], [9.335, 4.165, 20.816], [9.102, 7.35, 22.92], [1.174, 6.883, 11.209], [4.579, 8.06, 15.784], [3.771, 2.057, 18.802], [9.974, 8.52, 16.013], [6.274, 10.231, 16.095], [4.218, 9.693, 13.175], [5.958, 6.356, 11.569], [1.077, 5.47, 20.235], [8.026, 2.538, 12.073], [3.854, 3.915, 20.798], [6.01, 2.342, 13.135], [6.121, 9.265, 20.261], [7.489, 7.783, 16.964], [-0.211, 3.541, 16.935], [9.972, 1.408, 13.438], [3.136, 1.052, 11.658], [3.576, 3.678, 17.007], [7.131, 3.769, 14.533], [2.166, 5.029, 13.579]]}, "run_times": ["melt and quench of 2 cells with the learned potential PET-MAD, 64 runs (163 atoms): 2,033 to 6,212 s each on 4 vCPUs (AMD EPYC, Intel Xeon).", "r²SCAN relaxation, 128 runs (163 atoms): 341 to 1,994 s each on 16 vCPUs (AMD EPYC, Intel Xeon).", "HSE06 single point, 4 runs (163 atoms): 802 to 1,280 s each on 16 vCPUs (AMD EPYC, Intel Xeon)."]}